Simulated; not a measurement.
{"step": "SiF2* → SiF* + F*", "covered_by": "Si*, 16 in the cell, or 14.3 a nm²", "face": "Mo(110)", "about": "Part of a network of reactions for the thermal atomic layer deposition of Mo on itself. The slab was cut from the crystal at rev-vdW-DF2's lattice (a = 3.149 Å), and is 6.7 Å thick, with its lowest 50% of atoms held. In rev-vdW-DF2's tests of this slab with Cl, CO and an adatom, a finer k-mesh than the energies' moved an energy of adsorption by up to 0.03 eV (1.5%), a wider cell (where the site was the same) by 0.02 eV (0.8%), and more held layers by 0.02 eV (0.9%), where the percentages are of those energies' mean size. ", "method": "Plane-wave PAW DFT in our DFT code. rev-vdW-DF2 made the structures and vibrations, from starts that learned potentials proposed, and r²SCAN+rVV10, optB88-vdW and RPBE are single points on those structures. optB88-vdW is close kin to rev-vdW-DF2, so their agreement shows little. RPBE has no dispersion, so it binds large fragments too weakly, to the slab and to each other. A star marks what is adsorbed. Energies are electronic, with no zero-point energy unless they say so. PET-MAD ran with D3 dispersion. The slab is Mo64, with its lowest 32 atoms held, in a cell of 1.12 nm² by 25 Å, with a dipole correction. Its k-mesh is 2×2 shifted for structures and 3×3 for energies, which are extrapolated from a Gaussian smearing of 0.2 eV. Each energy had a search for lower electronic states. rev-vdW-DF2's also tested for a magnet, and the other methods have spin only where it found one. In a bond or a structure the slab's atoms are marked (s) and the layer's (l), and z is from the slab's highest atom under the layer alone. Atoms count as bonded within 1.22 times the sum of their covalent radii plus 0.1 Å, and hollows of different stacking aren't told apart. Wavenumbers are with the slab held still, so by the reduced mass the stretch of a bond to one of its atoms is too low, by up to about half where that atom is much the lighter. The layer is held still too, so the stretch of a heavy atom's bond to one of its light atoms can be several times too low. The layer serves as the surface. Its atoms stay near their places in the lowest arrangement found in which all touch the slab, and none of the slab's moves by over about 1.8 Å. Each energy is taken against that layer alone. Whatever the equation names is added to the whole layer. Whether such a layer would form, or last at a process's temperature, isn't tested here. Each reactant and product is at its lowest found, in a cell of its own with the whole layer.", "the_layer_alone_in_rev-vdW-DF2": {"copies_by_their_bonds": {"Si to 3 Mo": 9, "Si to 4 Mo": 5, "Si to 2 Mo": 2}, "contacts_of_bonding_length_between_copies": {"Si–Si": 26}}, "search": "The learned potential PET-MAD began 18 scans and 40 guesses with the bonds half made, and refined the lowest. DFT tried 2 of its lowest paths, and a lower one may exist. Moves between sites are taken to be faster than the step.", "known_errors": ["Against 15 barriers of small molecules on Ru, Rh, Ir and NiAl, derived from measurements (three are those of functionals that match molecular beams, one of them RPBE), the mean absolute error was 0.41 eV (46% of the mean size) in rev-vdW-DF2, 0.50 (55%) in r²SCAN+rVV10, 0.35 (39%) in optB88-vdW and 0.16 (18%) in RPBE. On average rev-vdW-DF2 put the 7 from the gas 0.56 eV (77%) too low, the 5 splittings on the surface 0.29 eV (31%) too low and the 3 recombinations 0.28 eV (22%) too high. In rev-vdW-DF2, 29 differences between them of over 0.2 eV (0.87 on average) were 58% off, and 86% had the right sign. So rev-vdW-DF2 missed our pass mark (0.2 eV and 25%, with differences under 50% off and 85% right in sign). RPBE met it. Trends between faces are barely tested. No measured case had a halogen, a precursor or a large ligand, or was on Mo or a silicide.", "That check is of clean faces. Among spectators only two values were checked, water's binding among O on Ru and CO's barrier to burning among O on Rh (with 0.44 of a layer, against the measured 0.5), and the mean absolute error was 0.18 eV (20% of the mean size) in rev-vdW-DF2, 0.33 (37%) in r²SCAN+rVV10, 0.18 (21%) in optB88-vdW and 0.27 (30%) in RPBE. These are too few for a pass.", "A lower arrangement may exist. A fragment that is no step's reactant has seldom had such a start.", "Of 161 random states and tops on covered faces, a search twice as long from another seed found one lower by over 0.1 eV for 29 (18%), by 1.12 eV at most, and only a higher one for 25. It found one for 1 of the 2 that had none.", "In 14 random cases with no spin in the narrower cells, VASP's r²SCAN+rVV10 gave the saddles' heights over their two ends within 0.008 eV of this program's on average (1.0% of their mean size), and 0.04 eV at worst."], "outcome": "The top is a saddle that was converged on DFT's forces, with a negative curvature along its mode. DFT relaxations from its two sides gave the structures before and after it. Those could stop at 0.05 eV/Å, so either may be a shelf and no true minimum.", "top_above_the_reactants_eV": {"covered": {"rev-vdW-DF2": 0.76, "r²SCAN+rVV10": 0.76, "optB88-vdW": 0.72, "RPBE": 0.87, "range": "0.15 eV, 19% of their mean size (0.04 eV without RPBE)"}, "clean": {"rev-vdW-DF2": 0.3, "r²SCAN+rVV10": 0.34, "optB88-vdW": 0.32, "RPBE": 0.3}}, "top_above_the_free_molecule_eV": {"covered": {"rev-vdW-DF2": -0.89, "r²SCAN+rVV10": -1.36, "optB88-vdW": -0.83, "RPBE": -0.34, "range": "1.02 eV, 119% of their mean size (0.53 eV without RPBE)", "signs": "agree"}, "clean": {"rev-vdW-DF2": -2.1, "r²SCAN+rVV10": -2.55, "optB88-vdW": -2.04, "RPBE": -1.62}}, "top_above_the_products_eV": {"covered": {"rev-vdW-DF2": 0.67, "r²SCAN+rVV10": 0.8, "optB88-vdW": 0.6, "RPBE": 0.76, "range": "0.20 eV, 28% of their mean size (0.20 eV without RPBE)"}, "clean": {"rev-vdW-DF2": 0.75, "r²SCAN+rVV10": 0.9, "optB88-vdW": 0.76, "RPBE": 0.69}}, "reaction_energy_eV": {"covered": {"rev-vdW-DF2": 0.09, "r²SCAN+rVV10": -0.04, "optB88-vdW": 0.12, "RPBE": 0.11, "range": "0.16 eV, of values near zero (0.16 eV without RPBE)", "signs": "differ"}, "clean": {"rev-vdW-DF2": -0.46, "r²SCAN+rVV10": -0.56, "optB88-vdW": -0.45, "RPBE": -0.38}}, "rise_of_the_top_from_the_clean_face_eV": {"rev-vdW-DF2": 1.21, "r²SCAN+rVV10": 1.18, "optB88-vdW": 1.21, "RPBE": 1.28, "range": "0.10 eV, 8% of their mean size (0.03 eV without RPBE)", "signs": "agree"}, "rates": {"about": "By transition-state theory, at kT/h over the highest in free energy of the top and the two sides, with no tunnelling, diffusion or count of equivalent paths. Where two fragments meet, a constant is per site, and is to be multiplied by both coverages. The adsorbate's atoms vibrate harmonically on a rigid slab, with imaginary modes and those under 50 cm⁻¹ raised to that, which understates the entropy of what is loosely bound. They leave out the layer's own vibrations and the entropy of its arrangements.", "°C": [200, 300, 400], "forward": {"rev-vdW-DF2_zero_point_change_to_the_top_eV": -0.03, "rev-vdW-DF2_prefactor_over_the_top_at_300_°C_per_s": "1.9e+12", "log10_rate_constant_per_s": {"rev-vdW-DF2": [4.5, 5.9, 6.8], "r²SCAN+rVV10": [4.4, 5.8, 6.8], "optB88-vdW": [4.9, 6.2, 7.1], "RPBE": [3.3, 4.9, 6.0], "range": [1.6, 1.3, 1.1], "range_without_RPBE": [0.5, 0.4, 0.3]}}, "backward": {"rev-vdW-DF2_zero_point_change_to_the_top_eV": -0.02, "rev-vdW-DF2_prefactor_over_the_top_at_300_°C_per_s": "3.3e+12", "log10_rate_constant_per_s": {"rev-vdW-DF2": [5.6, 6.8, 7.7], "r²SCAN+rVV10": [4.1, 5.6, 6.7], "optB88-vdW": [6.3, 7.4, 8.2], "RPBE": [4.6, 6.0, 7.0], "range": [2.2, 1.8, 1.5], "range_without_RPBE": [2.2, 1.8, 1.5]}}, "from_the_gas": {"about": "Of an ideal gas that is trapped at every collision, and then either leaves or takes this step, on 15 sites a nm².", "collisions_per_site_and_s_at_10_Pa": [9900.0, 9000.0, 8300.0], "log10_chance_per_collision": {"rev-vdW-DF2": [0.0, 0.0, 0.0], "r²SCAN+rVV10": [0.0, 0.0, 0.0], "optB88-vdW": [0.0, 0.0, 0.0], "RPBE": [-1.8, -2.3, -2.5], "range": [1.8, 2.3, 2.5], "range_without_RPBE": [0.0, 0.0, 0.0]}}}, "in_rev-vdW-DF2": {"apart": {"SiF2*": "Si to 2 Si", "F*": "F to 1 Si", "SiF*": "Si to 3 Si"}, "along_the_path": {"before": {"eV_against_the_top_on_the_structures_mesh": -0.51, "parting_F1–Si2_Å": 1.62, "bonded": "Si to 3 Si"}, "top": {"eV_against_the_top_on_the_structures_mesh": 0.0, "parting_F1–Si2_Å": 2.08, "bonded": "F to 1 Si; Si to 3 Si"}, "after": {"eV_against_the_top_on_the_structures_mesh": -0.06, "parting_F1–Si2_Å": 2.75, "bonded": "F to 1 Si; Si to 3 Si"}}, "at_the_top": {"bonds_to_the_slab_Å": {"F1–Si(l)": [1.77], "Si2–Si(l)": [2.34, 2.34, 2.41]}, "own_bonds_Å": {"F1–Si2": 2.08, "Si2–F3": 1.61}, "bader_charge_e": -0.49, "bader_charges_e": {"F1": -0.89, "Si2": 1.25, "F3": -0.85}, "work_function_eV": {"the_layer_alone": 4.97, "with_it": 5.07}, "wavenumbers_cm-1": "68 114 141 175 213 242 352 424 850", "structure_Å": "F1 0.00 0.00 3.49; Si2 -1.62 1.29 3.33; F3 -1.69 1.37 4.93; Si(l) 0.59 -0.41 1.87; Si(l) -0.24 2.58 1.96; Si(l) -3.23 2.50 2.00; Si(l) -2.62 -0.34 1.97"}}, "doubts": ["Some of these results are doubtful; see the notes after them."], "notes_on_the_results": {"doubts": ["On a rigid slab the saddle has no imaginary mode, so its lowest one is left out of the rates."]}, "run_times": ["a search for a fragment's layers with the learned potential PET-MAD (89 atoms): 1,412 s on 16 vCPUs (AMD EPYC).", "anneals by molecular dynamics, and relaxations with a learned potential, and not DFT (80 atoms): 109 s on one shared H100.", "relaxations with a learned potential, and not DFT (80 atoms): 2 s on one shared H100.", "rev-vdW-DF2 relaxation of a slab in our DFT code, 5 runs (80 atoms): 53 to 77 s each on 16 vCPUs (AMD EPYC).", "rev-vdW-DF2 single point on a slab in our DFT code, with a search for lower electronic states, 4 runs (80 to 83 atoms): 26 to 808 s each on 16 vCPUs (AMD EPYC, Intel Xeon).", "a search for a fragment's poses with the learned potential PET-MAD (83 atoms): 377 s on 16 vCPUs (AMD EPYC).", "a search for a step's saddles with the learned potential PET-MAD (83 atoms): 519 s on 16 vCPUs (AMD EPYC).", "rev-vdW-DF2 search for a saddle and its ends in our DFT code, with the learned potential PET-MAD choosing the steps (83 atoms): 679 s on 16 vCPUs (AMD EPYC).", "r²SCAN+rVV10 single point on a slab in our DFT code, with a search for lower electronic states, 2 runs (80 to 83 atoms): 381 to 474 s each on 16 vCPUs (Intel Xeon).", "optB88-vdW single point on a slab in our DFT code, with a search for lower electronic states, 2 runs (80 to 83 atoms): 47 to 73 s each on 16 vCPUs (AMD EPYC).", "RPBE single point on a slab in our DFT code, with a search for lower electronic states, 2 runs (80 to 83 atoms): 78 to 139 s each on 16 vCPUs (AMD EPYC, Intel Xeon).", "rev-vdW-DF2 force constants of an adsorbate by finite differences in our DFT code (83 atoms): 1,292 s on 16 vCPUs (Intel Xeon)."]}